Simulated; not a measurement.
{"formula": "C13H20O2", "space_group": "Cc", "property": "relaxed structure and formation energy", "method": {"name": "r²SCAN+rVV10", "program": "dft", "known_error": "On molecular and organic crystals with hydrogen in our tests, none with a Hubbard U, it put 14 formation energies 0.1 eV per atom below their measured enthalpies, and made volumes 5% too small, on average. Its competing phases and elements may have used any of our builds. Put on one zero, their energies agreed within 0.13 meV per atom in nine of ten, but about one magnetic run in fifty ended in another state."}, "notes": ["A learned potential took the relaxation's first steps, and DFT finished it. No distortion of lower symmetry was looked for, except any that an order of spins or orbitals brings, so the crystal may be unstable against one.", "The hull is built from a list of measured and predicted phases of these elements, in the same method. Most of those were relaxed by a learned potential and then loosely by DFT, which in a few left the potential's cell as it was.", "The formation energy leaves out zero-point energy, which matters with so much hydrogen.", "The cohesive energy is relative to free atoms, and not to free molecules.", "An organic compound can lie far above the hull and still keep, since its bonds change only over high barriers.", "The groups are judged by their atoms' distances, and leave out bonds to metals.", "A label such as C1 counts that element's sites, in the structure's order.", "The formation energy is relative to graphite, H₂ molecules and O₂ molecules.", "Our list of phases has no other structure of this formula, so none was compared.", "In a crystal of molecules, the gap in r²SCAN+rVV10 was typically 35 to 45% narrower than by G₀W₀ in our tests."], "structure": {"cell": {"a": 7.607, "b": 15.07, "c": 10.067, "beta": 95.94}, "sites": [["C", "4a", 0, 0.0128, 0], ["C", "4a", 0.0161, 0.1925, 0.8211], ["C", "4a", 0.0331, 0.1528, 0.1276], ["C", "4a", 0.0758, 0.3888, 0.347], ["C", "4a", 0.082, 0.0577, 0.103], ["C", "4a", 0.089, 0.4677, 0.9815], ["C", "4a", 0.1736, 0.4441, 0.4572], ["C", "4a", 0.2087, 0.3815, 0.5785], ["C", "4a", 0.2255, 0.0191, 0.1976], ["C", "4a", 0.3235, 0.222, 0.5613], ["C", "4a", 0.3612, 0.3196, 0.5418], ["C", "4a", 0.3588, 0.4471, 0.4048], ["C", "4a", 0.3716, 0.3461, 0.3942], ["H", "4a", 0.0344, 0.0563, 0.485], ["H", "4a", 0.0391, 0.4278, 0.2566], ["H", "4a", 0.0764, 0.4273, 0.8907], ["H", "4a", 0.0896, 0.3441, 0.5947], ["H", "4a", 0.145, 0.1738, 0.8702], ["H", "4a", 0.1687, 0.4303, 0.0591], ["H", "4a", 0.1913, 0.2522, 0.179], ["H", "4a", 0.1911, 0.0205, 0.3006], ["H", "4a", 0.2033, 0.2021, 0.4997], ["H", "4a", 0.2487, 0.4188, 0.67], ["H", "4a", 0.2529, 0.0495, 0.672], ["H", "4a", 0.3048, 0.2091, 0.6657], ["H", "4a", 0.3465, 0.0582, 0.1963], ["H", "4a", 0.3527, 0.4787, 0.3064], ["H", "4a", 0.4329, 0.1811, 0.535], ["H", "4a", 0.4579, 0.1435, 0.8784], ["H", "4a", 0.4568, 0.0236, 0.5127], ["H", "4a", 0.5088, 0.2351, 0.319], ["H", "4a", 0.5051, 0.3415, 0.7329], ["H", "4a", 0.5023, 0.3316, 0.2182], ["O", "4a", 0.1809, 0.2074, 0.1085], ["O", "4a", 0.2032, 0.3223, 0.3193]], "relaxed_in": "r²SCAN+rVV10", "before_relaxation": {"source": "a measured one from the Crystallography Open Database", "space_group": "Cc", "cell": {"a": 7.698, "b": 15.238, "c": 10.316, "beta": 96.13}, "sites": [["C", "4a", 0, 0.0192, 0], ["C", "4a", 0.008, 0.192, 0.8156], ["C", "4a", 0.0203, 0.1608, 0.1162], ["C", "4a", 0.0755, 0.3921, 0.3408], ["C", "4a", 0.0766, 0.0674, 0.0973], ["C", "4a", 0.0916, 0.4687, 0.979], ["C", "4a", 0.1736, 0.4439, 0.4511], ["C", "4a", 0.2032, 0.3793, 0.5672], ["C", "4a", 0.2212, 0.0329, 0.1931], ["C", "4a", 0.3045, 0.2201, 0.5419], ["C", "4a", 0.3506, 0.3165, 0.5292], ["C", "4a", 0.3572, 0.4456, 0.403], ["C", "4a", 0.3655, 0.3463, 0.3869], ["H", "4a", 0.037, 0.0398, 0.4914], ["H", "4a", 0.0413, 0.4302, 0.2646], ["H", "4a", 0.0819, 0.4325, 0.9001], ["H", "4a", 0.0951, 0.3462, 0.5781], ["H", "4a", 0.122, 0.1771, 0.8619], ["H", "4a", 0.1647, 0.4386, 0.0488], ["H", "4a", 0.1793, 0.2533, 0.1574], ["H", "4a", 0.1874, 0.038, 0.2817], ["H", "4a", 0.1941, 0.2078, 0.4887], ["H", "4a", 0.2409, 0.411, 0.6492], ["H", "4a", 0.243, 0.0289, 0.6738], ["H", "4a", 0.2924, 0.2066, 0.6334], ["H", "4a", 0.3277, 0.0671, 0.1862], ["H", "4a", 0.3552, 0.4762, 0.3171], ["H", "4a", 0.3974, 0.1838, 0.512], ["H", "4a", 0.4693, 0.1354, 0.8692], ["H", "4a", 0.475, 0.0214, 0.5062], ["H", "4a", 0.4952, 0.244, 0.3114], ["H", "4a", 0.4965, 0.3325, 0.7091], ["H", "4a", 0.4997, 0.3319, 0.227], ["O", "4a", 0.1628, 0.2175, 0.0954], ["O", "4a", 0.1992, 0.3264, 0.3099]]}}, "values": {"formation_energy_eV_per_atom": -0.202, "energy_above_hull_meV_per_atom": 128, "cohesive_energy_eV_per_atom": 4.56, "band_gap_eV": 4.74, "gap_is_direct": true, "least_direct_gap_eV": 4.74, "density_g_per_cm3": 1.21, "volume_Å3_per_atom": 8.2, "magnetic_order": "none", "covalent_groups_of_non_metals_per_formula_unit": {"C13H20O2": 1}, "dimensions_of_bonding": 0, "is_polar": true, "nearest_neighbours_Å": {"H–O": 0.98, "C–H": 1.09, "C–C": 1.34, "C–O": 1.42}, "neighbours": {"C1": "1 H at 1.09 Å and 2 C at 1.34 and 1.49 Å (C–C–C 123°)", "C2, C6, C9 and C10": "3 H at 1.09 to 1.10 Å and 1 C at 1.49 to 1.51 Å", "C3": "1 H at 1.11 Å, 1 O at 1.42 Å and 2 C at 1.51 and 1.55 Å", "C4": "2 H at 1.09 and 1.10 Å (109° apart), 1 O at 1.44 Å and 1 C at 1.52 Å (O–C–C 104°)", "C5": "3 C (1 at 1.34, 1 at 1.49 and 1 at 1.51 Å)", "C7 and C11": "4 C at 1.51 to 1.56 Å", "C8": "2 H at 1.09 Å (108° apart) and 2 C at 1.54 and 1.56 Å (C–C–C 104°)", "C12": "1 H at 1.10 Å and 3 C (1 at 1.49, 1 at 1.53 and 1 at 1.56 Å)", "C13": "1 O at 1.46 Å and 3 C (1 at 1.50, 1 at 1.53 and 1 at 1.55 Å)", "H1, H2, H3, H4, H5, H6, H8, H9, H10, H11, H12, H13, H14, H15, H16, H17, H18, H19 and H20": "1 C at 1.09 to 1.11 Å", "H7": "1 O at 0.98 Å, facing 1 O at 1.76 Å (O–H···O 173°)", "O1": "1 H at 0.98 Å and 1 C at 1.42 Å", "O2": "2 C at 1.44 and 1.46 Å (107° apart)"}, "lowest_mixture_of_other_formulas": [{"formula": "CH4", "space_group": "I-43m", "share_of_atoms": 0.571, "formation_energy_eV_per_atom": -0.258, "structure_is_from": "the Materials Project"}, {"formula": "C", "share_of_atoms": 0.257}, {"formula": "H2O", "space_group": "R-3", "share_of_atoms": 0.171, "formation_energy_eV_per_atom": -1.067, "structure_is_from": "the Materials Project"}], "energy_above_that_mixture_meV_per_atom": 128}, "measured": ["Measured at 100 K: a = 7.698 Å, b = 15.238 Å, c = 10.316 Å and β = 96.13° (Journal of the American Chemical Society, 2013; COD 4121232). The relaxed volume is 4.6% smaller. In the measured cell, the relaxed fractional coordinates put every atom but H within 0.22 Å of its measured place, and every H within 0.34 Å. A measured place of H is often rough, above all where it was found with X-rays, which hardly see H and put it too near the atom that it is bonded to."], "notes_on_the_results": {"notes": ["The strongest bonds, judged by their lengths, form separate C₁₃H₂₀O₂ groups, and the shortest contact between those is H–O at 1.76 Å. Between atoms other than H it is O–O at 2.73 Å.", "No moments survive from a start with parallel spins.", "The band gap is direct, at Γ."]}, "run_times": {"relaxation_and_ground_state": ["The learned potential PET-MAD, first guess at the structure, which DFT may not use (70 atoms): 55 s on 4 vCPUs (AMD EPYC).", "r²SCAN+rVV10 single point (70 atoms, 18 k-points, spin-polarised): 15 s on 16 vCPUs (AMD EPYC).", "r²SCAN+rVV10 relaxation, 2 runs (70 atoms): 32 s (80 k-points, 2 steps) and 33 s (18 k-points, 12 steps) on 16 vCPUs (AMD EPYC).", "r²SCAN+rVV10 single point with band energies, 2 runs (70 atoms, 18 k-points): 21 s (bands at 27 k-points) and 27 s (bands at 45 k-points) on 16 vCPUs (AMD EPYC).", "Together these used 38 vCPU-minutes."]}}